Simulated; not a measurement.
{"formula": "RbCaNpBr6", "space_group": "P-31c", "property": "relaxed structure and formation energy", "method": {"name": "r²SCAN+rVV10", "program": "dft", "known_error": "On compounds of Pa to Cm in our tests, with or without rVV10, it missed over 50 measured formation enthalpies by 0.07 to 0.08 eV per atom and 147 volumes by 2.2% on average."}, "notes": ["A learned potential took the relaxation's first steps, and DFT finished it. No distortion of lower symmetry was looked for, except any that an order of spins or orbitals brings, so the crystal may be unstable against one.", "The values with spin–orbit coupling rest on a further run, with no atom moved and the spins started along c. All the others leave it out. With Pa to Cm we haven't tested the coupling's effect on the formation energy against measurement, and it can differ much between functionals and between programs.", "The hull is built from a list of measured and predicted phases of these elements, in the same method. Most of those were relaxed by a learned potential and then loosely by DFT, which in a few left the potential's cell as it was.", "In our tests the cohesive energies of Th to Cm missed by up to 1 eV per atom.", "The formation energy is relative to bcc Rb, fcc Ca, α-Np and solid Br₂.", "Our list of phases has no other structure of this formula, so none was compared.", "A partly filled 5f shell has several states in r²SCAN, and a calculation can end in one that is up to 0.1 eV per atom above the lowest, with another gap and another ranking of the magnetic orders.", "The moments on neptunium are the spins alone, without the orbital moment, which opposes the spin and is usually as large or larger. The real moments on neptunium, and their order, may be quite different, or they may vanish.", "Neptunium has no stable isotope, so this crystal is radioactive.", "With spin–orbit coupling a gap in r²SCAN+rVV10 is usually too narrow, so it needn't be nearer the real one than the gap without.", "r²SCAN+rVV10 can choose the wrong magnetic order, or give one to a crystal that really has none."], "caution": "Some of these results are doubtful; see the notes after them.", "values": {"formation_energy_eV_per_atom": -2.052, "energy_above_hull_meV_per_atom": 49, "cohesive_energy_eV_per_atom": 3.92, "band_gap_eV": 1.91, "gap_is_direct": false, "least_direct_gap_eV": 1.94, "density_g_per_cm3": 4.05, "volume_Å3_per_atom": 38.33, "magnetic_order": "ferromagnetic", "kind_of_order_is_decided_in_this_method": false, "net_moment_μB_per_formula_unit": 4.0, "formation_energy_with_spin_orbit_eV_per_atom": -2.022, "band_gap_with_spin_orbit_eV": 1.75, "dimensions_of_bonding": 3, "is_polar": false, "nearest_neighbours_Å": {"Ca–Br": 2.88, "Np–Br": 2.9, "Rb–Br": 3.38}, "neighbours": {"Rb": "6 Br at 3.38 Å [RbBr₆ octahedron]", "Ca": "6 Br at 2.88 Å [CaBr₆ octahedron, angles 83 to 98°]", "Np": "6 Br at 2.90 Å [NpBr₆ octahedron, angles 82 to 98°]", "Br": "1 Ca at 2.88 Å, 1 Np at 2.90 Å and 1 Rb at 3.38 Å"}, "lowest_mixture_of_other_formulas": [{"formula": "RbCaBr3", "space_group": "Cmcm", "share_of_atoms": 0.556, "formation_energy_eV_per_atom": -2.219, "structure_is_by_analogy": true}, {"formula": "NpBr3", "space_group": "P6_3/m", "share_of_atoms": 0.444, "formation_energy_eV_per_atom": -1.952, "structure_is_from": "the Materials Project"}], "energy_above_that_mixture_meV_per_atom": 49}, "structure": {"cell": {"a": 7.536, "c": 14.028}, "sites": [["Rb", "2b", 0, 0, 0], ["Ca", "2c", "1/3", "2/3", 0.25], ["Np", "2d", "2/3", "1/3", 0.25], ["Br", "12i", -0.0015, 0.3744, 0.6319]], "relaxed_in": "r²SCAN+rVV10", "before_relaxation": {"source": "a calculated one from the Alexandria database", "space_group": "P-31c", "cell": {"a": 7.602, "c": 14.971}, "sites": [["Rb", "2b", 0, 0, 0], ["Ca", "2c", "1/3", "2/3", 0.25], ["Np", "2d", "2/3", "1/3", 0.25], ["Br", "12i", 0.0016, 0.373, 0.6399]]}}, "notes_on_the_results": {"notes": ["Through its 6 Br, Ca shares edges with 3 Np. Through its 6 Br, Np shares edges with 3 Ca. That count leaves out Rb.", "The magnetic order is undecided, since the lowest states are too close to rank with confidence.", "A distortion to a lower symmetry strains the crystal by up to 0.9% and shifts atoms by up to 0.04 Å, which is averaged out in the structure that is given.", "The band gap is indirect, from Γ to L. Both edges of the gap belong to the majority spin. The least direct gap within one spin lies at Γ. r²SCAN puts the filled 5f levels of neptunium too high and the empty ones too low, so the real gap may be much wider than r²SCAN's, as it was by 1.5 to 2 eV in our tests of three dioxides."]}, "run_times": {"relaxation_and_ground_state": ["The learned potential PET-OMat, first guess at the structure, which DFT may not use (18 atoms): 10 s on 4 vCPUs (Intel Xeon).", "r²SCAN+rVV10 single point (18 atoms, 18 k-points, spin-polarised): 2.7 min on 4 vCPUs (Intel Xeon).", "r²SCAN+rVV10 single point, 19 runs (spin-polarised): from 31 s (18 atoms, 48 k-points, light settings) to 5.2 min (36 atoms, 36 k-points) on 16 vCPUs, summing to 32 min.", "r²SCAN+rVV10 relaxation, 6 runs (spin-polarised): from 2.0 min (18 atoms, 75 k-points, 2 steps) to 12 min (36 atoms, 45 k-points, 2 steps) on 16 vCPUs (Intel Xeon), summing to 32 min.", "r²SCAN+rVV10 relaxation (36 atoms, 9 k-points, spin-polarised, 10 steps): 25 min on 32 vCPUs (Intel Xeon).", "r²SCAN+rVV10 relaxation, with its SCF unconverged (36 atoms, 9 k-points, spin-polarised): 4.8 min on 16 vCPUs (Intel Xeon).", "r²SCAN+rVV10 single point with band energies, 3 runs (18 atoms, spin-polarised): from 2.0 min (8 k-points, bands at 12 k-points) to 4.5 min (60 k-points, bands at 15 k-points) on 16 vCPUs (Intel Xeon), summing to 10 min.", "r²SCAN+rVV10+SOC single point with band energies, 2 runs (18 atoms, 8 k-points): 23 min (bands at 12 k-points) and 96 min (with a search for the band edges over many further k-points) on 16 vCPUs (Intel Xeon).", "Together these used 66 vCPU-hours."]}}